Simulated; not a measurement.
{"formula": "C4H10O", "space_group": "P1", "property": "spin–orbit splittings at the band edges", "method": {"name": "r²SCAN with spin–orbit coupling", "program": "dft", "known_error": "In our tests on 11 semiconductors with no atom heavier than tellurium, r²SCAN's split-off energies were typically 5% under the measured ones (in Carrier and Wei, arXiv:cond-mat/0403409), while its gaps are usually too narrow, and its spin splittings have had only one test against measurement (Sakano et al., arXiv:1205.3005)."}, "notes": ["The bands, and so the gap, were made self-consistent with spin–orbit coupling, with no atom moved.", "Coordinates of k are in the reciprocal axes of the conventional cell.", "The remaining notes are on the crystal's structure and ground state.", "In a crystal of molecules, the gap in r²SCAN+rVV10 was typically 35 to 45% narrower than by G₀W₀ in our tests."], "caution": "The crystal's structure or ground state is in some doubt; see the notes after the results.", "structure": {"cell": {"a": 5.001, "b": 5.438, "c": 8.696, "alpha": 79.42, "beta": 73.99, "gamma": 78.22}, "sites": [["C", "1a", 0, 0, 0], ["C", "1a", 0.0037, 0.8915, 0.5266], ["C", "1a", 0.2325, 0.2605, 0.3584], ["C", "1a", 0.2644, 0.0186, 0.4765], ["C", "1a", 0.4917, 0.3872, 0.3143], ["C", "1a", 0.4833, 0.4641, 0.7807], ["C", "1a", 0.7307, 0.1032, 0.9463], ["C", "1a", 0.7567, 0.3469, 0.8285], ["H", "1a", -0.0421, 0.842, 0.4213], ["H", "1a", 0.0308, 0.7189, 0.6114], ["H", "1a", 0.0631, 0.1502, 0.0443], ["H", "1a", 0.0456, 0.3927, 0.4097], ["H", "1a", 0.1714, 0.9422, 0.8969], ["H", "1a", 0.1975, 0.2144, 0.2487], ["H", "1a", 0.3116, 0.0617, 0.5836], ["H", "1a", 0.2999, 0.6552, 0.1739], ["H", "1a", 0.3155, 0.5118, 0.8869], ["H", "1a", 0.4478, 0.888, 0.4202], ["H", "1a", 0.4134, 0.3329, 0.7244], ["H", "1a", 0.5097, 0.4591, 0.4207], ["H", "1a", 0.5072, 0.637, 0.695], ["H", "1a", 0.558, 0.1415, 0.0523], ["H", "1a", 0.6809, 0.2477, 0.2784], ["H", "1a", 0.6768, 0.9598, 0.8912], ["H", "1a", 0.8199, 0.4827, 0.8849], ["H", "1a", 0.7979, 0.7271, 0.1384], ["H", "1a", 0.8187, 0.0181, 0.585], ["H", "1a", 0.9259, 0.3091, 0.7207], ["O", "1a", 0.4933, 0.588, 0.183], ["O", "1a", 0.9737, 0.7911, 0.1265]], "relaxed_in": "r²SCAN+rVV10", "starting_structure": "a measured one from the Crystallography Open Database"}, "values": {"r²SCAN_gap_without_the_coupling_eV": 6.5, "r²SCAN_gap_with_the_coupling_eV": 6.5, "valence_top_at": "zone-boundary point k = (0, 0, 0.5)", "conduction_bottom_at": "near k = (0.01, −0.21, 0.36)", "valence_spin_splitting_meV": 0, "valence_spin_splitting_coefficient_α_eV_Å": "under 0.05", "conduction_spin_splitting_meV": 1}, "ground_state": {"method": "r²SCAN+rVV10", "program": "dft", "energy_above_hull_meV_per_atom": 75, "magnetic_order": "none"}, "notes_on_the_results": {"notes": ["Without the coupling, neither edge is a threefold level that lies clear of the other bands, so no split-off energy is given.", "Spins at the valence edge: the band's two branches lie within 1 meV of each other. Near the zone-boundary point k = (0, 0, 0.5) they have no splitting that is linear in k, or one with a coefficient under 0.05 eV Å.", "Spins at the conduction edge: the band's two branches lie within 1 meV of each other. The edge is a valley away from the k-points at which time reversal makes them meet, so it has no linear coefficient.", "The remaining notes are on the crystal's structure and ground state.", "Its volume ends 8% smaller than in the measured structure from which it began. The calculation leaves out thermal and zero-point expansion.", "Another structure of this formula, in space group P-1, made of separate C₄H₁₀O molecules whose atoms are bonded differently, lies 18 meV per atom below the crystal."]}, "run_times": {"this_property": ["r²SCAN single point, 2 runs (30 atoms): 6 s (48 k-points) and 14 s (192 k-points) on 16 vCPUs (AMD EPYC).", "r²SCAN single point with band energies, 3 runs (30 atoms, 48 k-points): from 8 s (bands at 30 k-points) to 12 s (bands at 187 k-points) on 16 vCPUs (AMD EPYC), summing to 31 s.", "r²SCAN+SOC single point with band energies (30 atoms, 48 k-points, with a search for the band edges over many further k-points): 30 s on 16 vCPUs (AMD EPYC).", "Together these used 22 vCPU-minutes."]}}